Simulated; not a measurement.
{"material": "amorphous Si₈₃La₁₇ oxide", "family": "silicate glasses and oxynitrides", "design": {"base": "Si", "second": "La", "second_percent": 17, "third": null, "third_percent": 0, "fourth": null, "fourth_percent": 0, "nitrogen": 0}, "nominal_atomic_percent": {"La": 5.83, "O": 65.69, "Si": 28.47}, "method": "One cell of this glass, which learned potentials quenched from the melt and DFT then relaxed. One cell's values scatter about the glass's. Springs kept the hot anions from pairing. So fast a quench leaves more disorder than a real glass has, and the composition may really crystallise or unmix. VASP then calculated the cells in r²SCAN+rVV10 at one k-point, without spin. A cell counts as relaxed if no force is over 0.15 eV/Å. A learned potential proposes how the ions follow a strain or a field, and directions in which it slides are pinned. That can leave one cell's modulus a fifth too high. The moduli are Voigt's averages, an upper bound. Neighbours are counted within 1.32 times the cation's usual distance to its three nearest anions, and their means are over the cations. The mean bond length averages each kind of bond's median. The formation energy is from the elements' crystals and molecules, whose runs had their own cutoff and k-meshes, with no correction. The electrons' responses are plain r²SCAN's. The spectrum is of independent electrons on a finer mesh, with the empty bands raised by HSE06's shift. Tauc's line is fitted where α is 30,000 to 100,000 per cm, and no gap is given where it ends well below the cells' lowest transitions. The index is at 633 nm, from ε∞ in a finite field, with that spectrum's dispersion.", "check_against_measurements": {"summary": "Against measurements on dense films and bulk glasses of oxides and oxynitrides, this method's mean error, and its root-mean-square error in a change, were: density 1% low and 5% (45 cases); Young's modulus 18% low and 21% (29 cases); index 1% high and 3% (34 cases); dielectric constant κ 3% low and 37% (76 cases); Tauc gap 13% low and 23% (31 cases, and 1 with no value). Over amorphous materials of all sorts, they were 1% high and 2% for 50 bond lengths, and 1% high and 13% for 53 coordination numbers. No formation energy or thermal conductivity was compared.", "properties": {"density": {"bar": "met", "least_change_taken_as_resolved": "12%"}, "Young's modulus": {"bar": "missed, with an error in a change of 21% (23% among films), against a bar of 11% and 64% for predicting no change", "least_change_taken_as_resolved": "26%"}, "refractive index": {"bar": "missed, with an error in a change of 4.1% among films, against a bar of 3.5% and 19% for predicting no change", "least_change_taken_as_resolved": "7%"}, "dielectric constant κ": {"bar": "missed, with an error in a change of 37% (45% among films), against a bar of 15% and 90% for predicting no change", "least_change_taken_as_resolved": "45%"}, "Tauc gap": {"bar": "missed, with an error in a change of 23%, against a bar of 9% and 39% for predicting no change", "least_change_taken_as_resolved": "26%"}, "mean bond length": {"bar": "missed, with an error in a change of 2.7% among films, against a bar of 2% and 22% for predicting no change", "least_change_taken_as_resolved": "4%"}, "mean coordination number": {"bar": "missed, with an error in a change of 13% (15% among films), against a bar of 10% and 69% for predicting no change", "least_change_taken_as_resolved": "17%"}}}, "atoms_in_the_cell": {"La": 6, "O": 67, "Si": 29}, "density_g_per_cm3": 3.07, "youngs_modulus_gpa": 71.174, "mean_coordination": 4.429, "mean_bond_length_angstrom": 1.847, "formation_energy_ev_per_atom": -3.119, "static_dielectric_constant": 6.522, "refractive_index": 1.588, "tauc_gap_ev": 6.964, "bulk_modulus_gpa": 45.443, "shear_modulus_gpa": 28.723, "electronic_dielectric_constant": 2.489, "hse06_gap_between_levels_at_gamma_ev": 6.011, "failures": [], "structure_from_the_learned_potential": {"cubic_cell_side_angstrom": 11.373, "positions_angstrom": {"La": [[6.018, 0.038, 5.203], [0.792, 8.154, 1.159], [9.562, 6.253, 8.859], [8.362, 2.768, 9.605], [3.272, 0.384, 2.129], [0.35, 0.802, 10.202]], "O": [[10.159, 9.93, 2.771], [0.19, 7.048, 2.972], [5.262, 5.228, 9.627], [6.798, 8.807, 6.099], [0.056, 6.723, 10.424], [6.57, 5.148, 0.561], [4.351, 9.082, 6.927], [8.556, 6.234, 1.796], [3.89, 1.948, 8.867], [0.387, 6.208, 5.55], [6.974, 6.057, 4.004], [6.197, 0.098, 1.25], [9.303, 8.77, 9.687], [2.041, 2.356, 2.507], [9.012, 11.219, 4.832], [8.992, 9.677, 7.165], [9.895, 2.059, 11.131], [4.382, 11.192, 3.827], [9.651, 5.605, 4.104], [6.774, 1.805, 4.031], [9.299, 2.423, 4.613], [7.857, 9.51, 0.546], [0.677, 5.743, 8.095], [2.98, 8.262, 1.491], [11.024, 0.57, 1.321], [10.02, 11.243, 9.025], [2.604, 0.377, 10.81], [2.183, 10.143, 8.24], [6.683, 0.592, 10.051], [2.721, 5.192, 6.456], [5.881, 6.987, 7.792], [0.768, 9.716, 10.493], [7.201, 2.511, 0.183], [2.345, 5.364, 10.141], [8.981, 8.607, 4.745], [7.972, 3.942, 2.926], [4.064, 4.525, 0.488], [11.278, 8.937, 8.143], [0.484, 3.733, 6.452], [5.511, 9.003, 1.729], [6.852, 9.409, 9.472], [4.737, 6.658, 2.736], [7.793, 7.137, 10.744], [8.733, 7.072, 6.95], [4.946, 7.155, 5.3], [11.29, 0.655, 3.943], [2.335, 2.862, 10.756], [4.677, 1.737, 0.07], [1.585, 1.733, 7.74], [10.88, 3.126, 1.966], [10.672, 2.71, 8.634], [4.617, 4.721, 4.595], [8.976, 4.868, 10.786], [7.552, 4.853, 8.404], [1.505, 4.626, 1.186], [8.774, 1.537, 2.25], [6.598, 0.029, 7.521], [4.633, 10.548, 9.096], [3.703, 0.268, 6.857], [4.844, 7.044, 0.131], [0.759, 4.531, 3.675], [2.096, 7.747, 9.129], [7.483, 10.06, 3.107], [3.637, 2.756, 6.258], [1.346, 10.313, 2.366], [5.247, 4.555, 7.12], [10.767, 1.28, 6.408]], "Si": [[9.904, 9.766, 8.484], [5.349, 6.115, 4.119], [2.542, 4.348, 11.372], [1.108, 5.22, 6.586], [6.238, 10.841, 8.948], [1.025, 3.581, 2.388], [4.05, 4.331, 6.073], [5.182, 5.493, 11.209], [11.359, 11.054, 2.652], [4.47, 7.748, 1.55], [3.714, 10.287, 7.799], [8.03, 5.774, 0.328], [6.247, 1.276, 0.108], [10.047, 1.918, 1.333], [11.266, 5.888, 4.009], [8.944, 9.922, 3.833], [1.236, 9.128, 9.083], [0.128, 2.414, 7.308], [8.106, 2.437, 3.47], [3.188, 1.72, 7.413], [6.055, 5.412, 8.225], [10.101, 1.078, 4.97], [8.304, 5.484, 3.238], [6.759, 9.998, 1.644], [5.483, 7.964, 6.577], [7.89, 8.743, 10.495], [1.304, 6.38, 9.49], [3.423, 1.674, 10.411], [8.411, 8.453, 6.271]]}}, "structure_relaxed_by_dft": {"cubic_cell_side_angstrom": 11.373, "positions_angstrom": {"La": [[6.015, 0.025, 5.207], [0.809, 8.172, 1.162], [9.565, 6.239, 8.87], [8.361, 2.771, 9.602], [3.292, 0.382, 2.139], [0.346, 0.802, 10.221]], "O": [[10.172, 9.938, 2.775], [0.181, 7.049, 2.961], [5.251, 5.203, 9.629], [6.806, 8.796, 6.11], [0.07, 6.737, 10.429], [6.561, 5.146, 0.565], [4.356, 9.084, 6.939], [8.541, 6.236, 1.804], [3.911, 1.961, 8.858], [0.397, 6.217, 5.536], [6.972, 6.058, 4.015], [6.207, 0.101, 1.259], [9.304, 8.768, 9.679], [2.01, 2.345, 2.466], [9.023, 11.212, 4.845], [8.999, 9.671, 7.162], [9.881, 2.059, 11.13], [4.382, 11.129, 3.828], [9.65, 5.6, 4.11], [6.765, 1.8, 4.046], [9.29, 2.422, 4.619], [7.885, 9.528, 0.539], [0.682, 5.761, 8.088], [2.998, 8.289, 1.486], [11.014, 0.581, 1.325], [10.041, 11.244, 9.013], [2.605, 0.37, 10.78], [2.181, 10.155, 8.244], [6.686, 0.58, 10.059], [2.727, 5.205, 6.464], [5.87, 6.979, 7.805], [0.768, 9.715, 10.5], [7.196, 2.519, 0.181], [2.347, 5.355, 10.125], [8.989, 8.595, 4.745], [7.963, 3.939, 2.928], [4.049, 4.521, 0.495], [11.288, 8.928, 8.143], [0.493, 3.742, 6.447], [5.547, 8.99, 1.712], [6.839, 9.395, 9.475], [4.747, 6.665, 2.727], [7.791, 7.14, 10.753], [8.741, 7.062, 6.961], [4.946, 7.155, 5.305], [11.29, 0.668, 3.95], [2.335, 2.853, 10.742], [4.677, 1.725, 0.062], [1.585, 1.747, 7.763], [10.846, 3.138, 1.976], [10.659, 2.754, 8.632], [4.613, 4.722, 4.587], [8.976, 4.871, 10.794], [7.549, 4.849, 8.415], [1.473, 4.616, 1.161], [8.756, 1.531, 2.253], [6.597, 0.014, 7.521], [4.628, 10.558, 9.105], [3.698, 0.271, 6.856], [4.835, 7.039, 0.118], [0.762, 4.532, 3.667], [2.112, 7.752, 9.135], [7.502, 10.057, 3.106], [3.622, 2.761, 6.249], [1.357, 10.34, 2.365], [5.25, 4.545, 7.114], [10.77, 1.293, 6.418]], "Si": [[9.914, 9.762, 8.479], [5.345, 6.12, 4.116], [2.53, 4.34, 11.364], [1.111, 5.234, 6.58], [6.237, 10.832, 8.952], [1.001, 3.58, 2.374], [4.048, 4.335, 6.068], [5.172, 5.484, 11.21], [11.364, 11.072, 2.656], [4.483, 7.755, 1.54], [3.713, 10.292, 7.803], [8.021, 5.775, 0.334], [6.251, 1.274, 0.11], [10.026, 1.924, 1.336], [11.263, 5.887, 4.002], [8.957, 9.918, 3.842], [1.244, 9.132, 9.087], [0.13, 2.431, 7.317], [8.094, 2.435, 3.475], [3.187, 1.726, 7.411], [6.048, 5.403, 8.231], [10.101, 1.083, 4.981], [8.299, 5.48, 3.248], [6.78, 10.001, 1.644], [5.483, 7.961, 6.584], [7.893, 8.743, 10.493], [1.313, 6.385, 9.486], [3.429, 1.671, 10.398], [8.42, 8.443, 6.274]]}}, "run_times": ["melt and quench on the learned potential PET-MAD-S 1.6 (with VASP's single points, to correct its pressure), 6 runs (99 to 102 atoms): 3,174 to 8,653 s each on 4 vCPUs (AMD EPYC, Intel Xeon).", "r²SCAN+rVV10 relaxation in VASP, 6 runs (99 to 102 atoms): 414 to 1,107 s each on 16 vCPUs (AMD EPYC, Intel Xeon).", "r²SCAN response to a field in VASP, 4 runs (99 to 102 atoms): 1,053 to 1,669 s each on 16 vCPUs (AMD EPYC, Intel Xeon).", "r²SCAN response to a field in VASP (again, by damped steps, as the Born charges had missed their sum rule), 3 runs (99 to 102 atoms): 1,360 to 2,414 s each on 16 vCPUs (AMD EPYC, Intel Xeon).", "r²SCAN+rVV10 force constants in VASP, 4 runs (99 to 102 atoms): 517 to 941 s each on 16 vCPUs (AMD EPYC, Intel Xeon).", "r²SCAN+rVV10 elastic constants in VASP, 6 runs (99 to 102 atoms): 922 to 2,128 s each on 16 vCPUs (AMD EPYC, Intel Xeon).", "HSE06 levels in VASP, 4 runs (99 to 102 atoms): 158 to 384 s each on 16 vCPUs (AMD EPYC, Intel Xeon).", "r²SCAN optical spectrum in VASP, 4 runs (99 to 102 atoms): 539 to 1,226 s each on 16 vCPUs (AMD EPYC, Intel Xeon)."]}